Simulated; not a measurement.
{"formula": "EuCoAs2", "space_group": "Cmcm", "property": "electric field gradients and quadrupole couplings", "method": {"name": "r²SCAN", "program": "dft", "known_error": "In our tests on 74 crystals, none a known magnet or with a U, 83 quadrupole couplings lay typically 10% from the measured ones, but small ones can be far off, and in four salts with nearly degenerate d orbitals Fe's Mössbauer splittings were mostly 1.6 to 3 times too large."}, "notes": ["The gradients are for atoms at rest. Vzz is the tensor's principal value of largest size. A coupling is the size of eQVzz/h, for the isotope's tabulated quadrupole moment Q (Stone, IAEA, INDC(NDS)-0833, 2021). A site's number counts its element's sites in the structure's order.", "Spin–orbit coupling is left out, which can move the gradients at and beside Eu. In our tests it moved some heavy elements' by next to nothing, and Bi's in Bi₂Se₃ by over half.", "We haven't compared a gradient at Eu with measurement, so the known error doesn't cover it.", "The gradients are those of the magnetic state, whose order, uneven filling of the orbitals or slight distortion can give a site a gradient or an asymmetry that the structure's symmetry forbids. Where it makes a site's atoms differ, the largest is given. An NQR line leaves out the hyperfine field of that order, which would split it.", "The remaining notes are on the crystal's structure and ground state.", "r²SCAN puts Eu's filled 4f levels too high, which narrows the gap of a compound of divalent Eu or closes it, and its volume can be 5% too small. r²SCAN puts the magnetic metals Cr, Fe and Co too low in energy beside many of their compounds, so one that has been made can seem unstable, most of all where that element is among its competing phases.", "r²SCAN can give a metal moments that are too large, or that the real one lacks, and can choose the wrong order."], "caution": "Some of these results are doubtful; see the notes after them.", "values": {"sites": {"Eu": {"Vzz_1e21_V_per_m2": -2.69, "asymmetry": 0.25, "isotope": "151Eu", "quadrupole_coupling_size_MHz": 58.8, "highest_NQR_line_MHz": 17.4}, "Co": {"Vzz_1e21_V_per_m2": -2.71, "asymmetry": 0.25, "isotope": "59Co", "quadrupole_coupling_size_MHz": 27.5, "highest_NQR_line_MHz": 5.86}, "As1": {"Vzz_1e21_V_per_m2": 20.5, "asymmetry": 0.39, "Vzz_axis": "along c", "isotope": "75As", "quadrupole_coupling_size_MHz": 154, "highest_NQR_line_MHz": 79.0}, "As2": {"Vzz_1e21_V_per_m2": -8.66, "asymmetry": 0.34, "Vzz_axis": "along b", "isotope": "75As", "quadrupole_coupling_size_MHz": 65.1, "highest_NQR_line_MHz": 33.2}}}, "structure": {"cell": {"a": 4.268, "b": 16.061, "c": 4.399}, "sites": [["Eu", "4c", 0, 0.1062, 0.25], ["Co", "4c", 0, 0.3122, 0.25], ["As", "4c", 0, 0.4537, 0.25], ["As", "4c", 0, 0.7477, 0.25]], "relaxed_in": "r²SCAN", "starting_structure": "a calculated one from the Alexandria database"}, "ground_state": {"method": "r²SCAN", "program": "dft", "energy_above_hull_meV_per_atom": 22, "magnetic_order": "antiferromagnetic"}, "notes_on_the_results": {"notes": ["By Löwdin's projections, As1's p orbital along the axis of Vzz holds 0.99 electrons, and the two across it 1.27 each on average; As2's p orbital along the axis of Vzz holds 1.31 electrons, and the two across it 1.15 each on average. These counts move charge from anions to cations, so they compare only between sites with like neighbours, and to about 0.03 electron. In our tests such counts followed large changes of a gradient, but not always those of about 10%.", "At Eu and Co, a coarser mesh of k-points may change the gradient by up to a quarter, or by 0.04 × 10²¹ V/m² where it is small.", "The remaining notes are on the crystal's structure and ground state.", "In its magnetic order, a distortion shifts atoms by up to 0.02 Å, which is averaged out in the structure that is given."]}, "run_times": {"this_property": ["r²SCAN single point with electric field gradients, 2 runs (16 atoms, spin-polarised): 1.9 min (288 k-points) and 3.6 min (660 k-points) on 16 vCPUs (Intel Xeon).", "r²SCAN single point (16 atoms, 288 k-points, spin-polarised): 2.0 min on 16 vCPUs (Intel Xeon).", "Together these used 2.0 vCPU-hours."]}}